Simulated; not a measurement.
{"formula": "La3Fe4CmO12", "space_group": "Pm", "property": "effective masses", "method": {"name": "r²SCAN+U without spin–orbit coupling or phonons, as the bare bands' conductivity masses, averaged over each edge's carriers at 300 K", "program": "The DFT code and BoltzTraP2 26.3.1", "known_error": "We have no test on magnets or on bands as narrow as its electrons', whose masses depend strongly on the functional and the U, and whose real carriers often hop as small polarons."}, "notes": ["A carrier's mass is the harmonic mean over directions.", "The distance to the next band is the least at one k-point, among the states within 0.1 eV of the edge.", "A density-of-states mass is that of one band with both spins which would hold as many carriers.", "The moments are held in their order, which a real crystal may have lost at 300 K. Another order, even of nearly the same energy, can halve or double a heavy mass.", "These masses can depend strongly on the U, and with the same U two codes differed by a quarter in one of our tests. Real carriers in such a crystal may hop as small polarons, which are left out.", "In reality an actinide's 5f bands are much changed by spin–orbit coupling and by correlation, which are left out, so the figures for any edge that is made of them are only a rough guide.", "Coordinates of k are in the reciprocal axes of the conventional cell.", "The remaining notes are on the crystal's structure and ground state.", "Nearly all the compounds of Cm from which the hull is built are copies of like elements' compounds, so a missing competing phase is likelier than usual.", "In our tests on oxides, the gap in r²SCAN with a U missed measured ones by 0.5 eV on average, and was about as often too wide as too narrow.", "With spin–orbit coupling a gap in r²SCAN+U is usually too narrow, so it needn't be nearer the real one than the gap without.", "r²SCAN+U can choose the wrong magnetic order, or give one to a crystal that really has none."], "caution": "Some of these results are doubtful; see the notes after them.", "structure": {"cell": {"a": 5.525, "b": 7.847, "c": 5.599, "beta": 90.15}, "sites": [["La", "1a", 0, 0, 0], ["La", "1a", 0.4838, 0, 0.4963], ["La", "1b", 0.5005, 0.5, 0.5723], ["Fe", "2c", 0.4914, 0.252, 0.0339], ["Fe", "2c", 0.9937, 0.2514, 0.5367], ["Cm", "1b", 0.9804, 0.5, 0.0827], ["O", "1a", 0.5691, 0, 0.0494], ["O", "1a", 0.915, 0, 0.554], ["O", "1b", 0.0704, 0.5, 0.5075], ["O", "1b", 0.4001, 0.5, 0.0167], ["O", "2c", 0.2064, 0.2087, 0.2474], ["O", "2c", 0.283, 0.2091, 0.7444], ["O", "2c", 0.7088, 0.2936, 0.3189], ["O", "2c", 0.7841, 0.2977, 0.8262]], "relaxed_in": "r²SCAN+U (U = 2.5 eV on Fe)", "starting_structure": "a guess, made by putting other elements into another crystal's structure, with its cell estimated from like compounds, by learned potentials and a fit to DFT's volumes"}, "values": {"electron_mass_mₑ": 12, "electron_masses_by_direction_mₑ": {"along c": 6.6, "along b": 15, "along a": 29}, "electron_density_of_states_mass_mₑ": 10, "effective_density_of_conduction_states_at_300_K_per_cm3": 7.9e+20, "conduction_bottom_at": "Γ", "distance_to_the_next_conduction_band_of_its_spin_eV": 0.0, "distance_to_the_conduction_bottom_of_the_other_spin_eV": 0.01, "hole_mass_mₑ": 1.7, "hole_masses_by_direction_mₑ": {"at 21° from [101]": 1.0, "at 22° from [10−1]": 1.9, "along b": 4.1}, "hole_density_of_states_mass_mₑ": 1.6, "effective_density_of_valence_states_at_300_K_per_cm3": 5.3e+19, "valence_top_at": "zone-boundary point k = (0.5, 0.5, 0)", "distance_to_the_next_valence_band_of_its_spin_eV": 0.02, "distance_to_the_valence_top_of_the_other_spin_eV": 0.04}, "ground_state": {"method": "r²SCAN+U", "program": "dft", "energy_above_hull_meV_per_atom": 3, "magnetic_order": "ferrimagnetic", "kind_of_order_is_decided_in_this_method": false}, "notes_on_the_results": {"notes": ["HSE06 puts the conduction bottom at zone-boundary point k = (0.5, 0.5, 0), so the electrons' masses may differ from these.", "The remaining notes are on the crystal's structure and ground state.", "The magnetic order is undecided, since most of the net moment is that of Cm spins, alone or in chains or layers, on which the other spins' couplings largely cancel, and no order was obtained that differs only in that these alternate."]}, "run_times": {"this_property": ["r²SCAN+U single point with band energies, 5 runs (20 atoms, 150 k-points, spin-polarised): from 3.4 min (bands at 110 k-points) to 7.5 min (bands at 320 k-points) on 16 vCPUs (Intel Xeon), summing to 26 min.", "BoltzTraP2, band interpolation and Boltzmann transport (20 atoms, 22 bands, 638 irreducible k-points): 14 s on 4 vCPUs (Intel Xeon).", "Together these used 6.8 vCPU-hours."]}}